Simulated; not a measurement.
{"formula": "MgInAlF6", "space_group": "P312", "property": "Seebeck coefficient against doping and temperature", "of": {"carriers": "electrons"}, "method": {"name": "Boltzmann equation at a constant relaxation time, on HSE06's bands with spin–orbit coupling, as our own script fitted them to its levels and r²SCAN's", "program": "The DFT code and BoltzTraP2 26.3.1", "known_error": "In our only tests with gaps over 1 eV in r²SCAN, on three oxides and TiCoSb, whose gaps reach 2.2 eV, it fell short of all 14 measured coefficients, typically by a third."}, "notes": ["BoltzTraP2 interpolated the bands from 217 k-points that symmetry leaves distinct, and misses further points near the edges by about 1 meV.", "Each mass is that of one parabolic band with as many electrons and the same conductivity or Seebeck coefficient.", "The values without an axis are for grains of all orientations side by side.", "While one sign of carrier conducts, the coefficient depends on how the relaxation time changes with energy, and not on its length. The second set of values has scattering in proportion to the density of states, which in doped crystals missed measurements by more, nearly always falling short, and sometimes had the wrong sign.", "The highest power factor is sought among the dopings of 10¹⁷ to 10²¹ per cm³ that give the coefficient the carriers' own sign, and leave the Fermi level within 0.5 eV of the gap.", "Doping only moves the Fermi level in the static crystal's bands, which is crude at 10²¹ per cm³. Phonon drag and polarons are left out, and whether the crystal can be so doped or so heated isn't calculated.", "The remaining notes are on the crystal's structure and ground state.", "The gap of a halide in r²SCAN is typically 25 to 35% too narrow, by our tests."], "values": {"net_doping_per_cm3": [1e+18, 1e+19, 1e+20, 1e+21], "seebeck_coefficient_microvolt_per_K": {"300 K": [-583, -385, -197, -61], "600 K": [-674, -476, -282, -111], "900 K": [-726, -527, -331, -147]}, "seebeck_coefficient_with_scattering_by_density_of_states_microvolt_per_K": {"300 K": [-529, -333, -150, -28], "600 K": [-618, -420, -226, -62], "900 K": [-670, -471, -276, -99]}, "seebeck_coefficient_by_axis_microvolt_per_K": {"a": {"300 K": [-584, -386, -198, -63], "600 K": [-677, -479, -284, -114], "900 K": [-729, -531, -334, -151]}, "c": {"300 K": [-580, -382, -193, -55], "600 K": [-666, -468, -272, -98], "900 K": [-709, -511, -314, -125]}}, "conductivity_over_relaxation_time_1e18_per_ohm_m_s": {"300 K": [0.031, 0.31, 3.1, 27], "600 K": [0.029, 0.29, 2.8, 25], "900 K": [0.026, 0.26, 2.5, 23]}, "conductivity_over_relaxation_time_by_axis_1e18_per_ohm_m_s": {"a": {"300 K": [0.038, 0.38, 3.7, 34], "600 K": [0.035, 0.35, 3.5, 31], "900 K": [0.032, 0.32, 3.1, 28]}, "c": {"300 K": [0.018, 0.18, 1.8, 15], "600 K": [0.016, 0.16, 1.6, 13], "900 K": [0.014, 0.14, 1.3, 11]}}, "fermi_level_above_the_conduction_band_bottom_eV": {"300 K": [-0.11, -0.05, 0.02, 0.16], "600 K": [-0.28, -0.16, -0.03, 0.15], "900 K": [-0.47, -0.29, -0.11, 0.12]}, "conductivity_mass_in_electron_masses": {"300 K": [0.9, 0.9, 0.91, 1.0], "600 K": [0.98, 0.98, 0.99, 1.1], "900 K": [1.1, 1.1, 1.1, 1.2]}, "seebeck_mass_in_electron_masses": {"300 K": [2.0, 2.0, 2.0, 2.1], "600 K": [2.0, 2.0, 2.0, 2.1], "900 K": [2.0, 2.0, 2.0, 2.0]}, "highest_power_factor_over_relaxation_time_1e10_W_per_m_K2_s": {"300 K": 13, "600 K": 33, "900 K": 49}, "doping_at_that_power_factor_per_cm3": {"300 K": 2e+20, "600 K": 6e+20, "900 K": 8e+20}, "seebeck_coefficient_at_that_power_factor_microvolt_per_K": {"300 K": -137, "600 K": -149, "900 K": -167}, "gap_of_these_bands_eV": 4.93}, "structure": {"cell": {"a": 5.108, "c": 6.015}, "sites": [["Mg", "1a", 0, 0, 0], ["In", "1d", "1/3", "2/3", 0.5], ["Al", "1e", "2/3", "1/3", 0], ["F", "6l", 0.3584, 0.0568, 0.8297]], "relaxed_in": "r²SCAN", "starting_structure": "a calculated one from the Alexandria database"}, "ground_state": {"method": "r²SCAN", "program": "dft", "energy_above_hull_meV_per_atom": 49, "magnetic_order": "none"}, "notes_on_the_results": {"notes": ["The bands are r²SCAN's, corrected by a fit to HSE06's own levels at 48 k-points. Near the edges the fit misses a point that is left out of it by about 1 meV, on average.", "The bands have a gap of 4.93 eV, against a gap of 4.20 eV in r²SCAN with spin–orbit coupling.", "Within 0.3 eV of their bottom, the conduction bands have minima at M (3 valleys). Valleys with a barrier of under 15 meV between them count as one."]}, "run_times": {"this_property": ["r²SCAN+SOC single point with band energies, 3 runs (9 atoms, 81 k-points): from 10 s (bands at 40 k-points) to 51 s (bands at 178 k-points) on 16 vCPUs (Intel Xeon), summing to 72 s.", "r²SCAN+SOC single point with band energies (9 atoms, 81 k-points, bands at 9 k-points): 23 s on 4 vCPUs (Intel Xeon).", "Gaussian-process model of a hybrid's correction to the bands, 3 runs: 1 s each on 4 vCPUs (AMD EPYC), summing to 3 s.", "HSE06+SOC single point with band energies, 2 runs (9 atoms, 48 k-points, light settings): 68 s (bands at 22 k-points) and 2.1 min (bands at 17 k-points) on 16 vCPUs (AMD EPYC).", "BoltzTraP2, band interpolation and Boltzmann transport (9 atoms, 6 bands, 217 irreducible k-points): 6 s on 4 vCPUs (AMD EPYC).", "BoltzTraP2, band interpolation and search for valleys (9 atoms, 6 bands, 217 irreducible k-points): 3 s on 4 vCPUs (AMD EPYC).", "Together these used 73 vCPU-minutes."]}}